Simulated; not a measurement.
{"formula": "C8H5NO", "space_group": "P2_1/c", "property": "spin–orbit splittings at the band edges", "method": {"name": "r²SCAN with spin–orbit coupling", "program": "dft", "known_error": "In our tests on 11 semiconductors with no atom heavier than tellurium, r²SCAN's split-off energies were typically 5% under the measured ones (in Carrier and Wei, arXiv:cond-mat/0403409), while its gaps are usually too narrow, and its spin splittings have had only one test against measurement (Sakano et al., arXiv:1205.3005)."}, "notes": ["The bands, and so the gap, were made self-consistent with spin–orbit coupling, with no atom moved.", "The crystal has an inversion, which with time reversal keeps every level twofold, so no band's spins are split.", "Coordinates of k are in the reciprocal axes of the conventional cell.", "The remaining notes are on the crystal's structure and ground state.", "In a crystal of molecules, the gap in r²SCAN+rVV10 was typically 35 to 45% narrower than by G₀W₀ in our tests."], "values": {"r²SCAN_gap_without_the_coupling_eV": 2.92, "r²SCAN_gap_with_the_coupling_eV": 2.92, "valence_top_at": "Γ", "conduction_bottom_at": "near k = (0.08, 0, 0.17)", "valence_spin_splitting_meV": 0, "valence_spin_splitting_coefficient_α_eV_Å": 0, "conduction_spin_splitting_meV": 0, "conduction_spin_splitting_coefficient_α_eV_Å": 0}, "measured": ["Measured on C16H10N2O2 (P21/c): optical gap 1.7 eV (film, UV-vis absorption edge)."], "structure": {"cell": {"a": 3.67, "b": 15.301, "c": 10.488, "beta": 92.13}, "sites": [["C", "4e", 0.0033, 0.1897, 0.2603], ["C", "4e", 0.0492, 0.0331, 0.2955], ["C", "4e", 0.0744, 0.2192, 0.7974], ["C", "4e", 0.1158, 0.1183, 0.3373], ["C", "4e", 0.1233, 0.5186, 0.323], ["C", "4e", 0.1731, 0.6737, 0.3572], ["C", "4e", 0.2322, 0.5887, 0.3996], ["C", "4e", 0.291, 0.129, 0.4596], ["H", "4e", 0.0705, 0.6705, 0.7632], ["H", "4e", 0.1355, 0.5213, 0.8554], ["H", "4e", 0.175, 0.048, 0.8544], ["H", "4e", 0.2628, 0.7286, 0.4157], ["H", "4e", 0.3677, 0.5782, 0.4918], ["O", "4e", 0.2796, 0.1975, 0.8858], ["N", "4e", 0.4299, 0.1293, 0.5606]], "relaxed_in": "r²SCAN+rVV10", "starting_structure": "a measured one from the Crystallography Open Database"}, "ground_state": {"method": "r²SCAN+rVV10", "program": "dft", "energy_above_hull_meV_per_atom": 297, "magnetic_order": "none"}, "notes_on_the_results": {"notes": ["Without the coupling, neither edge is a threefold level that lies clear of the other bands, so no split-off energy is given.", "The remaining notes are on the crystal's structure and ground state.", "Its volume ends 7% smaller than in the measured structure from which it began. The calculation leaves out thermal and zero-point expansion."]}, "run_times": {"this_property": ["r²SCAN single point, 2 runs (60 atoms): 12 s (20 k-points) and 16 s (72 k-points) on 16 vCPUs (Intel Xeon).", "r²SCAN single point with band energies, 3 runs (60 atoms, 20 k-points): from 9 s (bands at 20 k-points) to 13 s (bands at 15 k-points) on 16 vCPUs, summing to 35 s.", "r²SCAN+SOC single point with band energies (60 atoms, 20 k-points, with a search for the band edges over many further k-points): 23 s on 16 vCPUs (Intel Xeon).", "Together these used 23 vCPU-minutes."]}}